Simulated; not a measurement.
{"formula": "LaPt2", "space_group": "P6/mmm", "property": "electric field gradients and quadrupole couplings", "method": {"name": "r²SCAN", "program": "dft", "known_error": "These runs use the DFT code's usual PAW data, as the ground state did."}, "notes": ["The gradients are for atoms at rest. Vzz is the tensor's principal value of largest size. A coupling is the size of eQVzz/h, for the isotope's tabulated quadrupole moment Q (Stone, IAEA, INDC(NDS)-0833, 2021).", "Spin–orbit coupling is left out, which can move the gradients at and beside Pt. In our tests it moved some heavy elements' by next to nothing, and Bi's in Bi₂Se₃ by over half.", "We haven't compared a gradient at Pt with measurement, so the known error doesn't cover it.", "The gradients are those of the magnetic state, whose order, uneven filling of the orbitals or slight distortion can give a site a gradient or an asymmetry that the structure's symmetry forbids. Where it makes a site's atoms differ, the largest is given. An NQR line leaves out the hyperfine field of that order, which would split it."], "caution": "Some of these results are doubtful; see the notes after them.", "structure": {"cell": {"a": 4.479, "c": 3.97}, "sites": [["La", "1a", 0, 0, 0], ["Pt", "2d", "1/3", "2/3", 0.5]], "relaxed_in": "r²SCAN", "starting_structure": "a calculated one from the Alexandria database"}, "values": {"sites": {"La": {"Vzz_1e21_V_per_m2": -5.34, "asymmetry": 0.0, "isotope": "139La", "quadrupole_coupling_size_MHz": 26.6, "highest_NQR_line_MHz": 5.7}, "Pt": {"Vzz_1e21_V_per_m2": 17.7, "asymmetry": 0.0, "Vzz_axis": "along c"}}}, "ground_state": {"method": "r²SCAN", "program": "dft", "energy_above_hull_meV_per_atom": 80, "magnetic_order": "ferromagnetic", "kind_of_order_is_decided_in_this_method": false}, "notes_on_the_results": {"notes": ["By Löwdin's projections in the DFT code, Pt's d orbitals hold 9.03 electrons, and dxy + dx²−y² − (dxz + dyz)/2 − dz² is −0.18, with z along the axis of Vzz. These counts move charge from anions to cations, so they compare only between sites with like neighbours, and to about 0.03 electron. A positive imbalance makes Vzz more positive, but uneven p orbitals, which aren't counted, often outweigh it.", "The gradient at Pt is what is left of large parts that cancel.", "At La, a coarser mesh of k-points may change the gradient by up to a quarter, or by 0.04 × 10²¹ V/m² where it is small.", "The remaining notes are on the crystal's structure and ground state.", "Another structure of this formula, a measured one (COD 1523578) in space group Fd-3m, lies 70 meV per atom below the crystal.", "The magnetic order is undecided, since the lowest states are too close to rank with confidence. DFT often gives a metal weak moments that the real one lacks, so this one's may not be real.", "The moments vanish in a run with spin–orbit coupling, so the magnetic order that is given may exist only without it."]}, "run_times": {"this_property": ["r²SCAN single point with electric field gradients (3 atoms, 17,500 k-points, spin-polarised): 2.5 min on 4 vCPUs (Intel Xeon).", "r²SCAN single point with electric field gradients on a coarser k-mesh as a check (3 atoms, 6,804 k-points, spin-polarised): 92 s on 4 vCPUs (Intel Xeon).", "r²SCAN single point (3 atoms, 3,825 k-points, spin-polarised): 77 s on 4 vCPUs (Intel Xeon).", "Together these used 21 vCPU-minutes."]}}